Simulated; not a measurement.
{"formula": "Co2(AsO4)Cl", "space_group": "P2_1/m", "property": "lattice thermal conductivity", "of": {"temperature_K": 600}, "method": {"name": "the phonons' Boltzmann equation with three-phonon, four-phonon and isotope scattering but none by spins, and wave-like tunnelling between branches, on forces from r²SCAN+U", "program": "The DFT code, phono3py 4.13 and FourPhonon 1.3, with our own scripts for the force constants", "known_error": "In our test of r²SCAN near 300 K on 7 crystals with such strongly damped phonons, it was typically a factor of 1.4 from the measured value, and mostly too low. None of those was a metal or a magnet, or held hydrogen."}, "notes": ["The conductivity is a mean over directions, for the perfect lattice as it is at 0 K, whether or not that survives to this temperature.", "The force constants were fitted to the forces in 46 randomly displaced supercells, with Born charges found by perturbation theory with PBEsol+U, on the crystal as relaxed in that, with a U of 3.32 eV on Co.", "The forces are those of the antiferromagnetic state that was calculated, at 0 K. Heat that the spins carry is left out, and so is their scattering of phonons. That scattering would lower the lattice's part, above all where the spins are disordered. In our test at 300 K, MnF₂, MnO and MnTe, and NiO and Fe₂O₃ with a U, came out at 0.7 to 1.4 times their measured conductivities, but Cr₂O₃ at 3.4 times.", "The strongest bonds set the cubic forces' share, which says little of a loosely held atom.", "The carriers' medians are weighted by the heat that each mode carries, and that of the free path needn't be the product of the other two. These medians follow whichever modes still carry the heat, so more scattering can raise them.", "Branches are counted from the lowest at each wavevector.", "The phonons' mesh has 441 wavevectors, and a listed mode's share of the heat is that of all its equivalent wavevectors together. The modes nearest Γ also stand for the longer waves that the mesh misses, so their shares, and those of the lowest frequencies, depend on the mesh. The four-phonon rates are sampled at random, so the lifetime and share of a mode that is scattered mostly that way can be far off.", "Tunnelling between branches is in the conductivity, and is left out of the shares of the heat and of the medians.", "An element's sites are numbered in the order in which the structure lists them.", "The heat capacity and the diffusivity too are the vibrations' alone.", "Wavevectors q are in the reciprocal axes of the conventional cell.", "The remaining notes are on the crystal's structure and ground state.", "In our tests on oxides, the gap in r²SCAN with a U missed measured ones by 0.5 eV on average, and was about as often too wide as too narrow.", "r²SCAN+U can choose the wrong magnetic order, or give one to a crystal that really has none."], "caution": "Some of these results are doubtful; see the notes after them.", "values": {"conductivity_W_per_m_K": 2.1, "conductivity_by_axis_W_per_m_K": {"a": 2.3, "b": 2.5, "c": 1.5}, "principal_conductivities_W_per_m_K": [1.4, 2.4, 2.5], "isotopically_pure_conductivity_W_per_m_K": 2.1, "conductivity_in_100_nm_grains_W_per_m_K": 1.7, "conductivity_by_axis_within_one_100_nm_grain_W_per_m_K": {"a": 1.8, "b": 2.1, "c": 1.2}, "frequency_below_which_heat_is_carried_in_100_nm_grains_cm-1": {"50%": 61, "90%": 188}, "percent_of_heat_by_the_lowest_three_branches_in_100_nm_grains": 75, "lattice_thermal_diffusivity_mm2_per_s": 0.76, "isochoric_heat_capacity_MJ_per_m3_K": 2.72, "heat_carriers": {"median_free_path_nm": 15, "median_speed_km_per_s": 2.7, "median_lifetime_ps": 4.4, "percent_of_heat_capacity_that_carries_half_the_heat": 0.46}, "frequency_below_which_heat_is_carried_cm-1": {"50%": 55, "90%": 163}, "percent_of_heat_by_frequency_cm-1": {"0 to 50": 46, "50 to 100": 36, "100 to 150": 7, "150 to 200": 4, "200 to 250": 2, "250 to 300": 1, "over 300": 4}, "percent_of_heat_by_branch": {"1": 28, "2": 30, "3": 23, "4": 2, "5": 1, "6": 1, "7 to 48": 15}, "modes_that_carry_the_most_heat": [{"branch": 3, "at": "q = (0, 1/7, 1/7)", "equivalent_wavevectors": 4, "frequency_cm-1": 56, "speed_km_per_s": 5.3, "lifetime_ps": 7.8, "percent_of_heat": 3.5}, {"branch": 1, "at": "q = (0, 0, 1/7)", "equivalent_wavevectors": 2, "frequency_cm-1": 17, "speed_km_per_s": 2.4, "lifetime_ps": 65, "percent_of_heat": 3.3}, {"branch": 1, "at": "q = (0, 1/7, 0)", "equivalent_wavevectors": 2, "frequency_cm-1": 17, "speed_km_per_s": 2.5, "lifetime_ps": 57, "percent_of_heat": 3.2}, {"branch": 2, "at": "q = (0, 1/7, 0)", "equivalent_wavevectors": 2, "frequency_cm-1": 24, "speed_km_per_s": 3.3, "lifetime_ps": 31, "percent_of_heat": 3.2}, {"branch": 2, "at": "q = (1/9, 0, 0)", "equivalent_wavevectors": 2, "frequency_cm-1": 23, "speed_km_per_s": 3.1, "lifetime_ps": 31, "percent_of_heat": 3.0}, {"branch": 1, "at": "q = (1/9, 0, 0)", "equivalent_wavevectors": 2, "frequency_cm-1": 20, "speed_km_per_s": 2.9, "lifetime_ps": 35, "percent_of_heat": 2.8}, {"branch": 3, "at": "q = (0, 1/7, 0)", "equivalent_wavevectors": 2, "frequency_cm-1": 45, "speed_km_per_s": 6.0, "lifetime_ps": 8.3, "percent_of_heat": 2.8}, {"branch": 1, "at": "q = (1/9, 1/7, 0)", "equivalent_wavevectors": 4, "frequency_cm-1": 27, "speed_km_per_s": 2.8, "lifetime_ps": 21, "percent_of_heat": 2.7}], "heat_capacity_weighted_anharmonic_linewidth_percent_of_frequency": 6.0, "cubic_forces_at_classical_thermal_displacements_percent_of_harmonic": 24, "four_phonon_percent_of_heat_carrying_phonons_scattering": 20, "tunnelling_percent_of_conductivity": 22}, "structure": {"cell": {"a": 4.979, "b": 6.672, "c": 6.791, "beta": 90.77}, "sites": [["Co", "2a", 0, 0, 0], ["Co", "2e", 0.3485, 0.25, 0.2649], ["As", "2e", 0.4928, 0.25, 0.7622], ["O", "2e", 0.2451, 0.25, 0.9396], ["O", "2e", 0.33, 0.25, 0.5494], ["O", "4f", 0.3079, 0.5468, 0.1989], ["Cl", "2e", 0.8352, 0.25, 0.2424]], "relaxed_in": "r²SCAN+U (U = 2.3 eV on Co)", "starting_structure": "a measured one from the Crystallography Open Database"}, "ground_state": {"method": "r²SCAN+U", "program": "dft", "energy_above_hull_meV_per_atom": 0, "magnetic_order": "antiferromagnetic"}, "notes_on_the_results": {"notes": ["The direction of the lowest principal value lies 18° from c.", "The conductivity would be 24% higher without four-phonon scattering, and unchanged in the relaxation-time approximation.", "Our own correction for the longest sound waves, which phono3py's mesh samples poorly, gives 14% of the conductivity.", "The grains' walls are taken to scatter every phonon. The conductivity in grains includes 0.45 W/(m K) of tunnelling, which was calculated again with the walls' scattering added to the modes' widths. The values by axis within one grain include tunnelling.", "Tunnelling isn't calculated again for the mean values without four-phonon scattering and with one isotope of each element, but is held at 0.45 W/(m K).", "By the fitted force constants, the lowest optical mode at Γ is 102 cm⁻¹, with 63% of its kinetic energy on Co (63% on Co2) and 21% on O (13% on O2); and the lowest mode of the waves that double the cell, at q = (0, 0, 1/2), is 42 cm⁻¹, moving the atoms mostly along b, with 43% of its kinetic energy on Co (24% on Co1 and 19% on Co2), 24% on As, 19% on O (10% on O3) and 14% on Cl. A mode can be low because its atoms are heavy, so these shares needn't show which atom is held most loosely.", "At 600 K its phonons are strongly damped. Heat then also shifts their frequencies, which is left out, and can change the value by a third or more.", "A separate calculation of its harmonic spectrum, by frozen waves, found no imaginary mode at its own wavevectors."]}, "run_times": {"this_property": ["Drawing of randomly displaced supercells: 4 s on 4 vCPUs (AMD EPYC).", "r²SCAN+U single point, 50 runs (spin-polarised): from 64 s (96 atoms, 4 k-points) to 10 min (128 atoms, 4 k-points) on 16 vCPUs, summing to 2.8 h.", "PBEsol+U single point, 2 runs (32 atoms, 24 k-points, spin-polarised): 33 to 50 s each on 4 vCPUs (AMD EPYC).", "PBEsol+U single point (32 atoms, 90 k-points, spin-polarised): 23 s on 16 vCPUs (AMD EPYC).", "PBEsol+U search for the lowest filling of the orbitals (32 atoms, 8 k-points, spin-polarised, light settings): 2.9 min on 4 vCPUs (AMD EPYC).", "PBEsol+U relaxation (32 atoms, 24 k-points, spin-polarised, 6 steps): 23 s on 16 vCPUs (AMD EPYC).", "PBEsol+U single point with band energies, 3 runs (32 atoms, 90 k-points, spin-polarised): from 23 s (bands at 9 k-points) to 54 s (bands at 76 k-points) on 16 vCPUs (AMD EPYC), summing to 1.8 min.", "PBEsol+U DFPT permittivity and Born charges with their ground state (32 atoms, 36 k-points, 96-point k-mesh for the field's response in a reduced basis, spin-polarised): 11 min on 16 vCPUs (AMD EPYC).", "phono3py and FourPhonon, phonon Boltzmann transport with three-phonon scattering and randomly sampled four-phonon processes, after a fit of force constants to given forces (16 atoms, 441 three-phonon q-points): 6.7 min on 16 vCPUs (AMD EPYC).", "Together these used 50 vCPU-hours."]}}